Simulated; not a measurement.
{"formula": "YbAu4", "space_group": "I4/m", "property": "surface energy and work function", "of": {"face": "(1 2 1)", "termination": "YbAu4, with YbAu4 at 2.45 Å beneath it as cut"}, "method": {"name": "r²SCAN on a slab", "program": "dft", "known_error": "In our r²SCAN tests on four faces of Fe and Ni, work functions were 0.25 to 1.0 eV too low, and Fe's mean surface energy matched measurement; other magnets' are untested."}, "notes": ["The slab was started in the crystal's magnetic order, and no other was tried at the face.", "Its f electrons can settle in other orbitals than the crystal's, which isn't checked directly. In our tests that moved a metal's surface energy by about 0.1 J/m², and made an oxide's far too high.", "The surface stress is rough: in our test on one face of a metal, it went from 0.8 to 1.9 N/m with the mesh and the thickness.", "The moments are sizes, for each element's outermost atoms, however deep those lie. Each is within a sphere whose radius is about 0.4 of its atom's shortest bond, so a change in that bond at the face changes the value by that alone.", "The cut breaks 23.1 Au–Au (2.93 to 3.07 Å) and 15.4 Yb–Au (3.00 to 3.02 Å) bonds per nm², for the two new faces together.", "The slab is bare and stoichiometric. A learned potential (PET-OMat) chose its cut and starting positions, from which r²SCAN relaxed it. A reconstruction may have been missed, and no other thickness was tried.", "The values leave out spin–orbit coupling.", "The remaining notes are on the crystal's structure and ground state.", "r²SCAN binds trivalent Yb too weakly, by about 0.6 eV for each Yb atom beyond its usual error, and divalent YbCl₂ by 0.4, in our tests against measurement. It also puts Yb's filled 4f levels too high, which narrows the gap of a compound of divalent Yb or closes it."], "caution": "The crystal's structure or ground state is in some doubt; see the notes after the results.", "values": {"surface_energy_J_per_m2": 0.93, "work_function_eV": 4.14, "tensile_surface_stress_averaged_over_directions_N_per_m": 1.9, "outer_atoms_move_out_from_slab_middle_A": {"Au": 0.0, "Yb": 0.1}, "moment_within_spheres_of_topmost_atoms_μB": {"Yb": 0.25}, "their_moment_within_spheres_in_the_crystal_μB": {"Yb": 0.35}}, "structure": {"cell": {"a": 6.684, "c": 4.267}, "sites": [["Yb", "2a", 0, 0, 0], ["Au", "8h", 0.1981, 0.4064, 0]], "relaxed_in": "r²SCAN", "starting_structure": "a measured one from the Crystallography Open Database", "slab": {"atoms": 30, "thickness_A": 14.7, "surface_cell": {"a": 5.19, "b": 7.96, "gamma": 109.3}}}, "ground_state": {"method": "r²SCAN", "program": "dft", "energy_above_hull_meV_per_atom": 1, "magnetic_order": "antiferromagnetic"}, "notes_on_the_results": {"notes": ["The remaining notes are on the crystal's structure and ground state.", "Its volume ends 5% larger than in the measured structure from which it began, which is beyond the usual error.", "DFT often gives a metal weak moments that the real one lacks, so this one's may not be real.", "Spin–orbit coupling takes the ground state's density of states at the Fermi level from 0.95 to 1.65 per eV per atom. So large a change may come from a sharp peak, and is then unreliable.", "Spin–orbit coupling takes the ground state's largest spin moment from 0.34 to 0.21 μB."]}, "run_times": {"this_property": ["The learned potential PET-OMat, first guess at the structure, which DFT may not use (10 atoms): 9 s on 4 vCPUs (AMD EPYC).", "The learned potential PET-OMat, screening and relaxations of candidate slabs, 3 runs (at most 96 atoms): from 40 s (1 face) to 2.3 min (15 faces) on 16 vCPUs (AMD EPYC), summing to 4.0 min.", "r²SCAN relaxation in a fixed cell, 4 runs (spin-polarised, cell with vacuum): from 2.4 min (30 atoms, 35 k-points, 5 steps) to 10 min (20 atoms, 49 k-points, 10 steps) on 16 vCPUs, summing to 30 min.", "r²SCAN single point, 6 runs (spin-polarised): from 2.4 min (10 atoms, 1,078 k-points) to 6.8 min (20 atoms, 121 k-points, cell with vacuum) on 16 vCPUs (Intel Xeon), summing to 28 min.", "Together these used 17 vCPU-hours.", "These runs were for 3 cuts of its faces together."]}}